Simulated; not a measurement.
{"formula": "MnSe3O9", "space_group": "Cc", "property": "infrared spectrum", "method": {"name": "r²SCAN+U (U = 1.7 eV on Mn), from the harmonic vibrations at Γ and the Born charges, with those charges from Berry phases, and with the electronic permittivity in HSE06", "program": "dft", "known_error": "In our tests of r²SCAN on 200 measured infrared and Raman lines of 41 crystals, half of the frequencies were within 1.6% and nine in ten within 7%, soft ones worst, but no intensity was compared with a measurement; none of those tests was on a magnet."}, "notes": ["In our tests HSE06's electronic permittivity was 5% below the measured one in MnO, and 7 to 25% below PBEsol+U's in four oxides.", "By symmetry, the optical modes are 37A′ + 38A″, seen in both Raman and infrared spectra.", "Only a few kinds of bond are examined in naming a mode's motion, so it may also stretch others.", "The magnetic order has less symmetry than the atoms, and the modes are averaged over its domains, so any splitting that it causes is left out.", "The lines are at their harmonic, transverse frequencies. Stability away from Γ wasn't calculated. Intensities are areas, averaged over directions and for a mole of the formula as it's written. A relative one has the largest as 100. Brackets give the direction of the field that is absorbed. Only the main shares of the kinetic energy are given.", "The remaining notes are on the crystal's structure and ground state.", "In our tests on oxides of divalent Mn or Ni, the gap in r²SCAN with a U was mostly too narrow, by up to 1.8 eV.", "r²SCAN+U can choose the wrong magnetic order, or give one to a crystal that really has none."], "caution": "Some of these results are doubtful; see the notes after them.", "structure": {"cell": {"a": 13.895, "b": 7.491, "c": 9.715, "beta": 125.8}, "sites": [["Mn", "4a", 0, 0.1983, 0], ["Se", "4a", 0.1374, 0.4302, 0.8209], ["Se", "4a", 0.2675, 0.0062, 0.7844], ["Se", "4a", 0.3542, 0.3526, 0.7009], ["O", "4a", 0.0486, 0.3294, 0.8536], ["O", "4a", 0.0577, 0.4294, 0.1656], ["O", "4a", 0.1357, -0.0028, 0.1055], ["O", "4a", 0.2138, 0.3748, 0.537], ["O", "4a", 0.2773, 0.1175, 0.9327], ["O", "4a", 0.3263, 0.1913, 0.3306], ["O", "4a", 0.3645, 0.1211, 0.7422], ["O", "4a", 0.383, 0.4584, 0.8662], ["O", "4a", 0.4528, 0.3901, 0.6667]], "relaxed_in": "r²SCAN+U (U = 1.7 eV on Mn)", "starting_structure": "a calculated one from the Alexandria database"}, "values": {"infrared_active_lines": 75, "strongest_line_cm-1": 791, "its_intensity_km_per_mol": 609, "total_intensity_km_per_mol": 6057, "highest_polar_longitudinal_frequency_cm-1": 997, "lines": [{"frequency_cm-1": 22, "symmetry": "A″ (∥ b)", "relative_intensity": 0, "raman_active": true, "kinetic_energy": "O 61%, Se 34%"}, {"frequency_cm-1": 33, "symmetry": "A″ (∥ b)", "relative_intensity": 0, "raman_active": true, "kinetic_energy": "Se 57%, O 42%"}, {"frequency_cm-1": 48, "symmetry": "A′ (⊥ b)", "relative_intensity": 0, "raman_active": true, "kinetic_energy": "Se 55%, O 44%"}, {"frequency_cm-1": 58, "symmetry": "A″ (∥ b)", "relative_intensity": 0, "raman_active": true, "kinetic_energy": "Se 51%, O 42%"}, {"frequency_cm-1": 65, "symmetry": "A′ (⊥ b)", "relative_intensity": 5, "raman_active": true, "kinetic_energy": "O 54%, Se 44%"}, {"frequency_cm-1": 66, "symmetry": "A′ (⊥ b)", "relative_intensity": 0, "raman_active": true, "kinetic_energy": "O 46%, Se 46%"}, {"frequency_cm-1": 72, "symmetry": "A″ (∥ b)", "relative_intensity": 0, "raman_active": true, "kinetic_energy": "O 65%, Se 32%"}, {"frequency_cm-1": 84, "symmetry": "A′ (⊥ b)", "relative_intensity": 2, "raman_active": true, "kinetic_energy": "O 65%, Se 33%"}, {"frequency_cm-1": 90, "symmetry": "A′ (⊥ b)", "relative_intensity": 4, "raman_active": true, "kinetic_energy": "Se 39%, O 33%, Mn 28%"}, {"frequency_cm-1": 92, "symmetry": "A″ (∥ b)", "relative_intensity": 2, "raman_active": true, "kinetic_energy": "O 46%, Se 36%, Mn 18%"}, {"frequency_cm-1": 93, "symmetry": "A′ (⊥ b)", "relative_intensity": 0, "raman_active": true, "kinetic_energy": "O 62%, Se 28%"}, {"frequency_cm-1": 94, "symmetry": "A″ (∥ b)", "relative_intensity": 0, "raman_active": true, "kinetic_energy": "O 59%, Se 41%"}, {"frequency_cm-1": 103, "symmetry": "A″ (∥ b)", "relative_intensity": 0, "raman_active": true, "kinetic_energy": "O 63%, Mn 19%, Se 18%"}, {"frequency_cm-1": 111, "symmetry": "A′ (⊥ b)", "relative_intensity": 2, "raman_active": true, "kinetic_energy": "O 62%, Se 30%"}, {"frequency_cm-1": 114, "symmetry": "A′ (⊥ b)", "relative_intensity": 0, "raman_active": true, "kinetic_energy": "O 83%"}, {"frequency_cm-1": 123, "symmetry": "A″ (∥ b)", "relative_intensity": 0, "raman_active": true, "kinetic_energy": "O 59%, Mn 26%, Se 15%"}, {"frequency_cm-1": 124, "symmetry": "A′ (⊥ b)", "relative_intensity": 1, "raman_active": true, "kinetic_energy": "O 70%, Se 23%"}, {"frequency_cm-1": 128, "symmetry": "A″ (∥ b)", "relative_intensity": 5, "raman_active": true, "kinetic_energy": "Se 54%, O 42%"}, {"frequency_cm-1": 140, "symmetry": "A″ (∥ b)", "relative_intensity": 0, "raman_active": true, "kinetic_energy": "O 65%, Se 24%"}, {"frequency_cm-1": 144, "symmetry": "A″ (∥ b)", "relative_intensity": 2, "raman_active": true, "kinetic_energy": "O 55%, Se 37%"}, {"frequency_cm-1": 148, "symmetry": "A′ (⊥ b)", "relative_intensity": 1, "raman_active": true, "kinetic_energy": "O 66%, Se 26%"}, {"frequency_cm-1": 149, "symmetry": "A″ (∥ b)", "relative_intensity": 1, "raman_active": true, "kinetic_energy": "O 60%, Mn 24%, Se 16%"}, {"frequency_cm-1": 156, "symmetry": "A′ (⊥ b)", "relative_intensity": 13, "raman_active": true, "kinetic_energy": "O 39%, Mn 36%, Se 25%"}, {"frequency_cm-1": 166, "symmetry": "A″ (∥ b)", "relative_intensity": 0, "raman_active": true, "kinetic_energy": "O 76%", "motion": "turns SeO₂ groups"}, {"frequency_cm-1": 167, "symmetry": "A′ (⊥ b)", "relative_intensity": 1, "raman_active": true, "kinetic_energy": "O 70%, Se 23%"}, {"frequency_cm-1": 185, "symmetry": "A″ (∥ b)", "relative_intensity": 22, "raman_active": true, "kinetic_energy": "O 42%, Mn 33%, Se 26%"}, {"frequency_cm-1": 190, "symmetry": "A′ (⊥ b)", "relative_intensity": 0, "raman_active": true, "kinetic_energy": "O 77%, Mn 16%", "motion": "turns SeO₂ groups"}, {"frequency_cm-1": 202, "symmetry": "A′ (⊥ b)", "relative_intensity": 23, "raman_active": true, "kinetic_energy": "O 45%, Mn 43%"}, {"frequency_cm-1": 203, "symmetry": "A″ (∥ b)", "relative_intensity": 8, "raman_active": true, "kinetic_energy": "O 64%, Mn 20%, Se 16%"}, {"frequency_cm-1": 204, "symmetry": "A′ (⊥ b)", "relative_intensity": 13, "raman_active": true, "kinetic_energy": "Mn 45%, O 40%, Se 15%"}, {"frequency_cm-1": 204, "symmetry": "A″ (∥ b)", "relative_intensity": 8, "raman_active": true, "kinetic_energy": "O 55%, Mn 32%"}, {"frequency_cm-1": 229, "symmetry": "A′ (⊥ b)", "relative_intensity": 19, "raman_active": true, "kinetic_energy": "O 55%, Se 27%, Mn 18%"}, {"frequency_cm-1": 236, "symmetry": "A″ (∥ b)", "relative_intensity": 0, "raman_active": true, "kinetic_energy": "O 80%", "motion": "bends Se₂O₇ groups"}, {"frequency_cm-1": 242, "symmetry": "A′ (⊥ b)", "relative_intensity": 3, "raman_active": true, "kinetic_energy": "O 80%", "motion": "bends Se₂O₇ groups"}, {"frequency_cm-1": 243, "symmetry": "A″ (∥ b)", "relative_intensity": 3, "raman_active": true, "kinetic_energy": "O 71%, Se 27%", "motion": "bends Se₂O₇ groups"}, {"frequency_cm-1": 244, "symmetry": "A′ (⊥ b)", "relative_intensity": 7, "raman_active": true, "kinetic_energy": "O 85%", "motion": "bends Se₂O₇ groups"}, {"frequency_cm-1": 246, "symmetry": "A″ (∥ b)", "relative_intensity": 1, "raman_active": true, "kinetic_energy": "O 66%, Mn 19%, Se 15%"}, {"frequency_cm-1": 272, "symmetry": "A′ (⊥ b)", "relative_intensity": 2, "raman_active": true, "kinetic_energy": "O 77%, Se 16%", "motion": "bends Se₂O₇ groups"}, {"frequency_cm-1": 285, "symmetry": "A″ (∥ b)", "relative_intensity": 13, "raman_active": true, "kinetic_energy": "O 77%, Mn 19%", "motion": "bends Se₂O₇ groups"}, {"frequency_cm-1": 319, "symmetry": "A″ (∥ b)", "relative_intensity": 36, "raman_active": true, "kinetic_energy": "O 73%, Se 26%", "motion": "bends Se₂O₇ groups"}, {"frequency_cm-1": 321, "symmetry": "A′ (⊥ b)", "relative_intensity": 40, "raman_active": true, "kinetic_energy": "O 75%, Se 24%", "motion": "bends Se₂O₇ groups"}, {"frequency_cm-1": 327, "symmetry": "A′ (⊥ b)", "relative_intensity": 0, "raman_active": true, "kinetic_energy": "O 80%, Se 19%", "motion": "bends Se₂O₇ groups"}, {"frequency_cm-1": 338, "symmetry": "A″ (∥ b)", "relative_intensity": 0, "raman_active": true, "kinetic_energy": "O 82%, Se 16%", "motion": "bends Se₂O₇ groups"}, {"frequency_cm-1": 341, "symmetry": "A″ (∥ b)", "relative_intensity": 2, "raman_active": true, "kinetic_energy": "O 87%", "motion": "bends Se₂O₇ groups"}, {"frequency_cm-1": 344, "symmetry": "A′ (⊥ b)", "relative_intensity": 20, "raman_active": true, "kinetic_energy": "O 89%", "motion": "bends Se₂O₇ groups"}, {"frequency_cm-1": 367, "symmetry": "A″ (∥ b)", "relative_intensity": 0, "raman_active": true, "kinetic_energy": "O 82%, Se 15%", "motion": "bends Se₂O₇ groups"}, {"frequency_cm-1": 367, "symmetry": "A′ (⊥ b)", "relative_intensity": 4, "raman_active": true, "kinetic_energy": "O 80%, Se 19%", "motion": "bends Se₂O₇ groups"}, {"frequency_cm-1": 375, "symmetry": "A″ (∥ b)", "relative_intensity": 0, "raman_active": true, "kinetic_energy": "O 80%, Se 19%", "motion": "bends SeO₂ groups"}, {"frequency_cm-1": 376, "symmetry": "A′ (⊥ b)", "relative_intensity": 5, "raman_active": true, "kinetic_energy": "O 80%, Se 18%", "motion": "bends SeO₂ groups"}, {"frequency_cm-1": 383, "symmetry": "A′ (⊥ b)", "relative_intensity": 4, "raman_active": true, "kinetic_energy": "O 80%, Se 17%", "motion": "bends Se₂O₇ groups"}, {"frequency_cm-1": 389, "symmetry": "A″ (∥ b)", "relative_intensity": 15, "raman_active": true, "kinetic_energy": "O 81%, Se 17%", "motion": "bends Se₂O₇ groups"}, {"frequency_cm-1": 399, "symmetry": "A′ (⊥ b)", "relative_intensity": 14, "raman_active": true, "kinetic_energy": "O 80%, Se 17%", "motion": "bends Se₂O₇ groups"}, {"frequency_cm-1": 404, "symmetry": "A″ (∥ b)", "relative_intensity": 12, "raman_active": true, "kinetic_energy": "O 79%, Se 17%", "motion": "bends Se₂O₇ groups"}, {"frequency_cm-1": 436, "symmetry": "A′ (⊥ b)", "relative_intensity": 0, "raman_active": true, "kinetic_energy": "O 70%, Se 29%", "motion": "bends Se₂O₇ groups"}, {"frequency_cm-1": 439, "symmetry": "A″ (∥ b)", "relative_intensity": 1, "raman_active": true, "kinetic_energy": "O 70%, Se 29%", "motion": "bends Se₂O₇ groups"}, {"frequency_cm-1": 520, "symmetry": "A′ (⊥ b)", "relative_intensity": 29, "raman_active": true, "kinetic_energy": "O 85%, Se 15%", "motion": "stretches Se–O"}, {"frequency_cm-1": 527, "symmetry": "A″ (∥ b)", "relative_intensity": 5, "raman_active": true, "kinetic_energy": "O 83%, Se 16%", "motion": "stretches Se–O"}, {"frequency_cm-1": 615, "symmetry": "A′ (⊥ b)", "relative_intensity": 21, "raman_active": true, "kinetic_energy": "O 89%", "motion": "stretches Se–O antisymmetrically"}, {"frequency_cm-1": 615, "symmetry": "A″ (∥ b)", "relative_intensity": 99, "raman_active": true, "kinetic_energy": "O 89%", "motion": "stretches Se–O antisymmetrically"}, {"frequency_cm-1": 791, "symmetry": "A′ (⊥ b)", "relative_intensity": 100, "raman_active": true, "kinetic_energy": "O 86%", "motion": "stretches Se–O"}, {"frequency_cm-1": 796, "symmetry": "A″ (∥ b)", "relative_intensity": 8, "raman_active": true, "kinetic_energy": "O 86%", "motion": "stretches Se–O"}, {"frequency_cm-1": 878, "symmetry": "A′ (⊥ b)", "relative_intensity": 43, "raman_active": true, "kinetic_energy": "O 92%", "motion": "stretches Se–O"}, {"frequency_cm-1": 882, "symmetry": "A″ (∥ b)", "relative_intensity": 13, "raman_active": true, "kinetic_energy": "O 92%", "motion": "stretches Se–O"}, {"frequency_cm-1": 890, "symmetry": "A′ (⊥ b)", "relative_intensity": 43, "raman_active": true, "kinetic_energy": "O 80%, Se 20%", "motion": "stretches Se–O antisymmetrically"}, {"frequency_cm-1": 896, "symmetry": "A″ (∥ b)", "relative_intensity": 2, "raman_active": true, "kinetic_energy": "O 84%, Se 16%", "motion": "stretches Se–O"}, {"frequency_cm-1": 914, "symmetry": "A″ (∥ b)", "relative_intensity": 31, "raman_active": true, "kinetic_energy": "O 85%, Se 15%", "motion": "stretches Se–O"}, {"frequency_cm-1": 915, "symmetry": "A′ (⊥ b)", "relative_intensity": 4, "raman_active": true, "kinetic_energy": "O 84%, Se 16%", "motion": "stretches Se–O"}, {"frequency_cm-1": 919, "symmetry": "A′ (⊥ b)", "relative_intensity": 83, "raman_active": true, "kinetic_energy": "O 84%, Se 16%", "motion": "stretches Se–O"}, {"frequency_cm-1": 931, "symmetry": "A′ (⊥ b)", "relative_intensity": 88, "raman_active": true, "kinetic_energy": "O 82%, Se 18%", "motion": "stretches Se–O"}, {"frequency_cm-1": 932, "symmetry": "A″ (∥ b)", "relative_intensity": 45, "raman_active": true, "kinetic_energy": "O 80%, Se 20%", "motion": "stretches Se–O antisymmetrically"}, {"frequency_cm-1": 937, "symmetry": "A″ (∥ b)", "relative_intensity": 0, "raman_active": true, "kinetic_energy": "O 87%", "motion": "stretches Se–O"}, {"frequency_cm-1": 947, "symmetry": "A′ (⊥ b)", "relative_intensity": 4, "raman_active": true, "kinetic_energy": "O 84%, Se 16%", "motion": "stretches Se–O"}, {"frequency_cm-1": 973, "symmetry": "A″ (∥ b)", "relative_intensity": 5, "raman_active": true, "kinetic_energy": "O 79%, Se 21%", "motion": "stretches Se–O antisymmetrically"}, {"frequency_cm-1": 980, "symmetry": "A′ (⊥ b)", "relative_intensity": 27, "raman_active": true, "kinetic_energy": "O 79%, Se 21%", "motion": "stretches Se–O antisymmetrically"}, {"frequency_cm-1": 986, "symmetry": "A″ (∥ b)", "relative_intensity": 19, "raman_active": true, "kinetic_energy": "O 78%, Se 22%", "motion": "stretches Se–O antisymmetrically"}]}, "ground_state": {"method": "r²SCAN+U", "program": "dft", "energy_above_hull_meV_per_atom": 116, "magnetic_order": "antiferromagnetic"}, "notes_on_the_results": {"notes": ["The second strongest line, at 615 cm⁻¹, is 99% as strong as the strongest, so a small error could make them change places.", "The Born charges, as means over directions and each element's atoms, are 2.87 for Mn, 3.22 for Se and −1.39 for O. A line's dipole needn't follow from the mean Born charges, since their principal values run from 1.92 to 4.14 for Se and from −3.56 to −0.50 for O.", "The lowest vibration at Γ, at 22 cm⁻¹, is too near zero to tell whether the crystal would distort.", "In this method a strain lowers the structure's energy, so it is mechanically unstable, and these values are for it undistorted."]}, "run_times": {"this_property": ["r²SCAN+U finite-difference Γ-point phonons with their ground state (52 atoms, 18 k-points, spin-polarised): 4.1 h on 16 vCPUs (Intel Xeon).", "r²SCAN+U single point with Berry-phase polarisation, 157 runs (52 atoms, 48 k-points, spin-polarised): 78 s to 7.2 min each on 16 vCPUs, summing to 8.6 h.", "HSE06 single point (52 atoms, 6 k-points, spin-polarised): 4.3 min on 16 vCPUs (Intel Xeon).", "HSE06 DFPT permittivity and Born charges with their ground state (52 atoms, 6 k-points, further k-points of its own for the field's response, spin-polarised): 36 min on 32 vCPUs (Intel Xeon).", "Together these used 224 vCPU-hours."]}}